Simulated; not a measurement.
{"material": "amorphous Zn₅₁Ga₂₆Mg₂₃ oxide", "family": "amorphous oxide semiconductors", "design": {"base": "Zn", "second": "Ga", "second_percent": 26, "third": "Mg", "third_percent": 23, "fourth": null, "fourth_percent": 0}, "nominal_atomic_percent": {"Ga": 12.21, "Mg": 10.8, "O": 53.05, "Zn": 23.94}, "method": "The learned potential PET-MAD-S 1.6 cooled 6 melts of about 99 atoms (starting temperature 2800 to 3400 K) at 65 to 190 K/ps, with its pressure corrected to DFT's, to 45% of their starting temperature, and then to 300 K in a few ps. r²SCAN+rVV10 then relaxed each glass's atoms and volume at 0 K. Springs kept the hot anions from pairing. So fast a quench leaves more disorder than a real glass has, and the composition may really crystallise or unmix. VASP then calculated the cells in r²SCAN+rVV10 at one k-point, without spin. A cell counts as relaxed if no force is over 0.15 eV/Å. A learned potential proposes how the ions follow a strain or a field, and directions in which it slides are pinned. That can leave one cell's modulus a fifth too high. The moduli are Voigt's averages, an upper bound. Neighbours are counted within 1.32 times the cation's usual distance to its three nearest anions, and their means are over the cations. The mean bond length averages each kind of bond's median. The formation energy is from the elements' crystals and molecules, whose runs had their own cutoff and k-meshes, with no correction. The electrons' responses are plain r²SCAN's. The spectrum is of independent electrons on a finer mesh, with the empty bands raised by HSE06's shift. Tauc's line is fitted where α is 30,000 to 200,000 per cm, and no gap is given where it ends well below the cells' lowest transitions. The index is at 633 nm, from ε∞ in a finite field, with that spectrum's dispersion.", "check_against_measurements": {"summary": "Against measurements on dense films and bulk glasses of oxides and oxynitrides, this method's mean error, and its root-mean-square error in a change, were: density 1% low and 5% (45 cases); Young's modulus 18% low and 21% (29 cases); index 1% high and 3% (34 cases); dielectric constant κ 3% low and 37% (76 cases); Tauc gap 13% low and 23% (31 cases, and 1 with no value). Over amorphous materials of all sorts, they were 1% high and 2% for 50 bond lengths, and 1% high and 13% for 53 coordination numbers. No formation energy or thermal conductivity was compared.", "properties": {"density": {"bar": "met", "least_change_taken_as_resolved": "12%"}, "Young's modulus": {"bar": "missed, with an error in a change of 21% (23% among films), against a bar of 11% and 64% for predicting no change", "least_change_taken_as_resolved": "26%"}, "refractive index": {"bar": "missed, with an error in a change of 4.1% among films, against a bar of 3.5% and 19% for predicting no change", "least_change_taken_as_resolved": "7%"}, "dielectric constant κ": {"bar": "missed, with an error in a change of 37% (45% among films), against a bar of 15% and 90% for predicting no change", "least_change_taken_as_resolved": "57%"}, "mean bond length": {"bar": "missed, with an error in a change of 2.7% among films, against a bar of 2% and 22% for predicting no change", "least_change_taken_as_resolved": "4%"}, "mean coordination number": {"bar": "missed, with an error in a change of 13% (15% among films), against a bar of 10% and 69% for predicting no change", "least_change_taken_as_resolved": "17%"}}}, "density_g_per_cm3": {"mean": 4.865, "standard_error": 0.036, "cells": 6}, "youngs_modulus_gpa": {"mean": 102.817, "standard_error": 1.633, "cells": 6}, "refractive_index": {"mean": 1.91, "standard_error": 0.006, "cells": 4}, "static_dielectric_constant": {"mean": 10.984, "standard_error": 0.541, "cells": 4}, "mean_coordination": {"mean": 4.284, "standard_error": 0.051, "cells": 6}, "mean_bond_length_angstrom": {"mean": 1.96, "standard_error": 0.004, "cells": 6}, "formation_energy_ev_per_atom": {"mean": -1.967, "standard_error": 0.006, "cells": 6}, "reuss_lower_bound_on_youngs_modulus_gpa": 96.413, "neighbours": {"Ga": {"O": {"number": 4.292, "median_distance_angstrom": 1.873}}, "Mg": {"O": {"number": 4.609, "median_distance_angstrom": 2.005}}, "O": {"Ga": {"number": 0.984, "median_distance_angstrom": 1.873}, "Mg": {"number": 0.939, "median_distance_angstrom": 2.005}, "Zn": {"number": 1.869, "median_distance_angstrom": 1.983}}, "Zn": {"O": {"number": 4.134, "median_distance_angstrom": 1.983}}}, "notes_on_the_results": {"remarks": ["2 of the 6 melts showed Bragg peaks at first, and ended amorphous only when cooled again, faster.", "HSE06's highest filled and lowest empty levels at Γ, which may be a defect's, lie 3.05, 2.87, 2.92, 3.15 eV apart in the cells. It puts the six levels on each side of the gap 1.27 eV further apart, on average, than r²SCAN does.", "No Tauc gap is given, since the fitted line ends below the cells' lowest transitions.", "The cells' own indices are 1.924, 1.898, 1.914, 1.906, and those cells' mean density is 4.910 g/cm³."]}, "run_times": ["melt and quench on the learned potential PET-MAD-S 1.6 (with VASP's single points, to correct its pressure), 6 runs (96 to 100 atoms): 1,745 to 8,418 s each on 16 vCPUs (AMD EPYC, Intel Xeon).", "r²SCAN+rVV10 relaxation in VASP, 6 runs (96 to 100 atoms): 537 to 1,236 s each on 16 vCPUs (AMD EPYC, Intel Xeon).", "r²SCAN response to a field in VASP, 4 runs (96 to 100 atoms): 859 to 2,006 s each on 16 vCPUs (AMD EPYC, Intel Xeon).", "r²SCAN+rVV10 force constants in VASP, 4 runs (96 to 100 atoms): 753 to 1,654 s each on 16 vCPUs (AMD EPYC, Intel Xeon).", "r²SCAN+rVV10 elastic constants in VASP, 6 runs (96 to 100 atoms): 1,970 to 2,259 s each on 16 vCPUs (AMD EPYC, Intel Xeon).", "HSE06 levels in VASP, 4 runs (96 to 100 atoms): 240 to 309 s each on 16 vCPUs (AMD EPYC, Intel Xeon).", "r²SCAN optical spectrum in VASP, 4 runs (96 to 100 atoms): 1,376 to 1,910 s each on 16 vCPUs (AMD EPYC)."]}